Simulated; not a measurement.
{"formula": "La4In2S", "space_group": "C2/m", "property": "electric field gradients and quadrupole couplings", "method": {"name": "r²SCAN", "program": "dft", "known_error": "In our tests on 74 crystals, none a known magnet or with a U, 83 quadrupole couplings lay typically 10% from the measured ones, but small ones can be far off, and in four salts with nearly degenerate d orbitals Fe's Mössbauer splittings were mostly 1.6 to 3 times too large."}, "notes": ["The gradients are for atoms at rest. Vzz is the tensor's principal value of largest size. A coupling is the size of eQVzz/h, for the isotope's tabulated quadrupole moment Q (Stone, IAEA, INDC(NDS)-0833, 2021). A site's number counts its element's sites in the structure's order.", "Spin–orbit coupling is left out, which can move the gradients at and beside In. In our tests it moved some heavy elements' by next to nothing, and Bi's in Bi₂Se₃ by over half.", "The gradients are those of the magnetic state, whose order, uneven filling of the orbitals or slight distortion can give a site a gradient or an asymmetry that the structure's symmetry forbids. Where it makes a site's atoms differ, the largest is given. An NQR line leaves out the hyperfine field of that order, which would split it.", "The remaining notes are on the crystal's structure and ground state.", "r²SCAN can give a metal moments that are too large, or that the real one lacks, and can choose the wrong order."], "caution": "Some of these results are doubtful; see the notes after them.", "structure": {"cell": {"a": 13.258, "b": 4.439, "c": 9.289, "beta": 124.08}, "sites": [["La", "4i", 0.093, 0, 0.3708], ["La", "4i", 0.334, 0, 0.9198], ["In", "4i", 0.3812, 0, 0.3286], ["S", "2a", 0, 0, 0]], "relaxed_in": "r²SCAN", "starting_structure": "a calculated one from the Alexandria database"}, "values": {"sites": {"La1": {"Vzz_1e21_V_per_m2": -5.72, "asymmetry": 0.77, "isotope": "139La", "quadrupole_coupling_size_MHz": 28.5, "highest_NQR_line_MHz": 5.72}, "La2": {"Vzz_1e21_V_per_m2": 8.59, "asymmetry": 0.28, "isotope": "139La", "quadrupole_coupling_size_MHz": 42.8, "highest_NQR_line_MHz": 9.1}, "In": {"Vzz_1e21_V_per_m2": -3.63, "asymmetry": 0.22, "Vzz_axis": "along c", "isotope": "115In", "quadrupole_coupling_size_MHz": 67.7, "highest_NQR_line_MHz": 11.2}, "S": {"Vzz_1e21_V_per_m2": -0.53, "asymmetry": 0.22, "isotope": "33S", "quadrupole_coupling_size_MHz": 0.887, "highest_NQR_line_MHz": 0.447}}}, "ground_state": {"method": "r²SCAN", "program": "dft", "energy_above_hull_meV_per_atom": 55, "magnetic_order": "antiferromagnetic"}, "notes_on_the_results": {"notes": ["By Löwdin's projections, In's p orbital along the axis of Vzz holds 0.88 electrons, and the two across it 0.80 each on average. These counts move charge from anions to cations, so they compare only between sites with like neighbours, and to about 0.03 electron. In our tests an imbalance of under 0.2 electron followed the gradient poorly.", "At La1, La2 and S, a coarser mesh of k-points may change the gradient by up to a quarter, or by 0.04 × 10²¹ V/m² where it is small."]}, "run_times": {"this_property": ["r²SCAN single point with electric field gradients, 2 runs (14 atoms, spin-polarised): 56 s (240 k-points) and 87 s (450 k-points) on 16 vCPUs (AMD EPYC).", "r²SCAN single point (14 atoms, 288 k-points, spin-polarised): 95 s on 16 vCPUs (AMD EPYC).", "Together these used 63 vCPU-minutes."]}}